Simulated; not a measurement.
{"formula": "AgTaO3", "space_group": "R-3", "property": "lattice thermal conductivity", "of": {"temperature_K": 600}, "method": {"name": "the phonons' Boltzmann equation by relaxation times, with three-phonon and isotope scattering, and wave-like tunnelling between branches, on forces from r²SCAN", "program": "The DFT code and phono3py 4.13, with our own scripts for the force constants", "known_error": "In our tests near 300 K, some in PBEsol, crystals that were too anharmonic for this method or had imaginary modes came out at 0.3 to 4 times the measured value."}, "notes": ["The crystal is taken as perfectly ordered, and any mixing of its elements on one kind of site, as in a solid solution, would usually lower the conductivity, and greatly if their masses differ widely.", "Wavevectors q are in the reciprocal axes of the conventional cell.", "The values leave out spin–orbit coupling.", "The remaining notes are on the crystal's structure and ground state.", "r²SCAN puts Cu's and Ag's filled d levels too high, so such a compound's gap is typically 0.8 to 1.5 eV too narrow, and can close."], "caution": "Some of these results are doubtful; see the notes after them.", "structure": {"cell": {"a": 5.355, "c": 16.424}, "sites": [["Ag", "6c", 0, 0, 0.1397], ["Ta", "6c", 0, 0, 0.3454], ["O", "18f", 0.0099, 0.3972, 0.9323]], "relaxed_in": "r²SCAN", "starting_structure": "a calculated one from the Open Quantum Materials Database"}, "values": {"conductivity_W_per_m_K": null}, "ground_state": {"method": "r²SCAN", "program": "dft", "energy_above_hull_meV_per_atom": 23, "magnetic_order": "none"}, "notes_on_the_results": {"notes": ["The conductivity isn't settled, since the fitted force constants give imaginary phonons, among them a long sound wave of 2i cm⁻¹ at q = (0, 0, 1/3) (in the Brillouin zone of R-3), moving the atoms mostly perpendicular to c, with 54% of its kinetic energy on Ta, 31% on Ag and 14% on O, which may be the fit's error or a real instability.", "With the imaginary modes simply left out, phono3py gives 1.4 W/(m K) at 600 K, as a mean over directions, with principal values from 0.81 to 1.7. That is by relaxation times and tunnelling, and without four-phonon scattering. It may be far off, and counts as no value. In our test in DFT, five real crystals with modes of up to 110i cm⁻¹ came out at 0.3 to 1.9 times their measured conductivities.", "A separate calculation of its harmonic spectrum, by frozen waves, found no imaginary mode at its own wavevectors.", "The remaining notes are on the crystal's structure and ground state.", "The crystal lies 23 meV per atom above another structure of this formula, one from the Materials Project in space group R-3c."]}, "run_times": {"this_property": ["Drawing of randomly displaced supercells: 2 s on 4 vCPUs (Intel Xeon).", "r²SCAN single point, 12 runs (50 atoms): from 5 s to 20 s (both of those: 2×2×2 k-mesh) on 16 vCPUs, summing to 2.2 min.", "r²SCAN single point, 134 runs: from 10 s (30 atoms, 6 k-points) to 51 s (40 atoms, 12 k-points) on 4 vCPUs (Intel Xeon), summing to 52 min.", "r²SCAN DFPT permittivity and Born charges with their ground state (10 atoms, 100 k-points, further k-points of its own for the field's response): 12 s on 16 vCPUs (Intel Xeon).", "phono3py, harmonic phonons, after a fit of force constants to given forces (10 atoms, 1,089 q-points): 53 s on 16 vCPUs (AMD EPYC).", "phono3py, phonon Boltzmann transport by relaxation times with three-phonon scattering, after a fit of force constants to given forces (10 atoms, 1,089 q-points): 2.8 min on 16 vCPUs (AMD EPYC).", "Together these used 5.1 vCPU-hours."]}}